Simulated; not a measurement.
{"formula": "Sr2CoIrO6", "space_group": "P-1", "property": "refractive index and optical absorption", "method": {"name": "r²SCAN+U by independent particles, moved to HSE06's gap, without excitons, local fields, phonons or spin–orbit coupling", "program": "dft", "known_error": "We have no test on magnets, and in our tests on 54 other crystals with direct gaps over 1.2 eV, it missed the refractive index measured below the gap by 3% on average."}, "notes": ["In a magnet one shift for all transitions is crude, and those within an ion's own shell, which colour many such crystals, are missing. If p, d or f levels of Ir form a band edge, spin–orbit coupling mixes them, which can brighten a weak or forbidden transition, though not one that parity forbids.", "Spin–orbit coupling, which is left out, may change the gap and this spectrum.", "The onsets share the error of HSE06's gap. In our tests on 44 magnetic insulators of 3d metals, HSE06 missed the measured gap, mostly an edge of absorption, by 0.7 eV on average, and was usually too wide.", "The remaining notes are on the crystal's structure and ground state.", "With spin–orbit coupling a gap in r²SCAN+U is usually too narrow, so it needn't be nearer the real one than the gap without.", "The magnetic orders were compared without spin–orbit coupling, which is strong on Ir, and can change which is lowest.", "r²SCAN+U can choose the wrong magnetic order, or give one to a crystal that really has none."], "caution": "Some of these results are doubtful; see the notes after them.", "values": {"refractive_index_at_long_wavelengths": 2.81, "electronic_permittivity": 7.92, "refractive_index_at_589_nm": 2.11, "refractive_index_at_589_nm_by_polarisation": {"at 58° from c": 2.04, "at 12° from b": 2.24, "at 35° from a": 2.2}, "birefringence_at_long_wavelengths": 0.15, "birefringence_at_589_nm": 0.201, "abbe_number": null, "onset_of_direct_absorption_at_1_per_μm_eV": 1.45, "onset_above_band_gap_eV": 0.16, "onset_of_direct_absorption_at_10_per_μm_eV": 1.59, "direct_absorption_at_589_nm_per_μm": 34, "efficiency_of_an_ideal_solar_cell_0.5_μm_thick_by_direct_absorption_percent": 28.3}, "structure": {"cell": {"a": 5.558, "b": 5.578, "c": 5.565, "alpha": 59.8, "beta": 61.1, "gamma": 60.28}, "sites": [["Sr", "2i", 0.253, 0.2493, 0.2485], ["Co", "1a", 0, 0, 0], ["Ir", "1h", 0.5, 0.5, 0.5], ["O", "2i", 0.1966, 0.7323, 0.3171], ["O", "2i", 0.285, 0.7167, 0.7659], ["O", "2i", 0.2963, 0.2211, 0.7736]], "relaxed_in": "r²SCAN+U (U = 2.3 eV on Co)", "starting_structure": "a calculated one, made by putting other elements into a structure from the Materials Project or the Crystallography Open Database and relaxing it with the learned potential PET-OMat"}, "ground_state": {"method": "r²SCAN+U", "program": "dft", "energy_above_hull_meV_per_atom": 0, "magnetic_order": "antiferromagnetic"}, "notes_on_the_results": {"notes": ["Every transition is moved up by 0.56 eV, which makes the least direct gap 1.43 eV, as in HSE06. The band gap in HSE06 is 1.29 eV, and without phonons nothing is absorbed between the two.", "The transition across r²SCAN+U's least direct gap is forbidden or nearly so: its Kane energy 2|p|²/m is under 0.01 eV. No transition at that point up to 3.0 eV higher has a mean Kane energy of 1 eV.", "The polarisations' onsets lie close together: their spread, from where one reaches 1 per μm to where all do, is 0.07 eV.", "Up to 8 eV, the mean ε₂, smoothed by 0.1 eV, has peaks of 12 at 1.8 eV, 7.0 at 3.2 eV and 4.9 at 5.4 eV.", "Light of 589 nm lies above the direct gap, so the index there is the real part of a complex one, which we haven't tested and which can change fast with the wavelength. The mean index doesn't rise from 656 nm to 486, where it is 3.20 and 2.37, so it has no Abbe number.", "Sunlight (AM1.5G) offers 36.0 mA/cm² above the band gap of 1.29 eV, of which a film 500 nm thick on a mirror, with no reflection at its front, absorbs 30.9 by direct transitions. With only the radiative loss of a perfect absorber with that gap, a film's efficiency would be 28.3%.", "HSE06 can hold up moments and open a false gap in a compound of a 4d or 5d metal that is really a metal, as many ruthenates and molybdates are.", "The remaining notes are on the crystal's structure and ground state.", "The crystal has moments on Ir, which has no U, and in our tests on such compounds the gap in r²SCAN+U was typically a third of HSE06's."]}, "run_times": {"this_property": ["HSE06 single point with band energies (20 atoms, 36 k-points, bands at 10 k-points, spin-polarised): 64 s on 16 vCPUs (AMD EPYC).", "r²SCAN+U single point with independent-particle optics (20 atoms, 224 k-points, 186 bands, k·p interpolation between the k-points, spin-polarised): 2.8 min on 16 vCPUs (AMD EPYC).", "r²SCAN+U single point with independent-particle optics (20 atoms, 224 k-points, 1 k-point for the optics, 66 empty bands, spin-polarised): 3.0 min on 16 vCPUs (Intel Xeon).", "Together these used 1.8 vCPU-hours."]}}